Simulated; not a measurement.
{"formula": "C10H14O4", "space_group": "C2", "property": "band gap", "method": {"name": "HSE06, without phonons or spin–orbit coupling, but for the values that name the coupling", "program": "dft", "known_error": "In our tests on crystals of molecules or rare-gas atoms, HSE06's gap was 2 to 4.6 eV narrower than our G₀W₀'s and 3.8 narrower than one measured band gap, though 0.3 above one edge of absorption."}, "notes": ["Coordinates of k are in the reciprocal axes of the conventional cell."], "structure": {"cell": {"a": 10.268, "b": 5.731, "c": 14.888, "beta": 93.41}, "sites": [["C", "4c", -0.0017, 0, 0.2449], ["C", "4c", 0.0061, 0.0003, 0.6518], ["C", "4c", 0.0114, 0.7425, 0.3761], ["C", "4c", 0.0306, 0.7461, 0.7792], ["C", "4c", 0.0877, 0.2025, 0.9021], ["C", "4c", 0.1115, 0.136, 0.8043], ["C", "4c", 0.1106, 0.1206, 0.3973], ["C", "4c", 0.1646, 0.0198, 0.9574], ["C", "4c", 0.2096, 0.9241, 0.4056], ["C", "4c", 0.2245, 0.9576, 0.8147], ["H", "4c", 0.0157, 0.2069, 0.0853], ["H", "4c", 0.0159, 0.6765, 0.1621], ["H", "4c", 0.0618, 0.672, 0.5814], ["H", "4c", 0.0948, 0.0521, 0.2249], ["H", "4c", 0.0996, 0.0677, 0.6318], ["H", "4c", 0.0861, 0.1773, 0.4643], ["H", "4c", 0.1079, 0.8596, 0.9665], ["H", "4c", 0.1279, 0.3753, 0.9172], ["H", "4c", 0.1383, 0.289, 0.7663], ["H", "4c", 0.1445, 0.2722, 0.3612], ["H", "4c", 0.2026, 0.0818, 0.0229], ["H", "4c", 0.1936, 0.483, 0.2275], ["H", "4c", 0.2182, 0.4446, 0.5385], ["H", "4c", 0.2412, 0.4011, 0.6573], ["O", "4c", 0.0101, 0.6081, 0.2946], ["O", "4c", 0.1329, 0.7208, 0.4238], ["O", "4c", 0.1696, 0.7331, 0.794], ["O", "4c", 0.2262, 0.4686, 0.0954]], "relaxed_in": "r²SCAN+rVV10", "starting_structure": "a measured one from the Crystallography Open Database"}, "values": {"band_gap_eV": 7.58, "gap_type": "direct", "valence_top_at": "zone-boundary point k = (0, 0, 0.5)", "conduction_bottom_at": "zone-boundary point k = (0, 0, 0.5)", "least_direct_gap_eV": 7.58, "band_gap_with_spin_orbit_eV": 7.58}, "ground_state": {"method": "r²SCAN+rVV10", "program": "dft", "energy_above_hull_meV_per_atom": 200, "band_gap_eV": 6.28, "magnetic_order": "none"}, "notes_on_the_results": {"notes": ["Spin–orbit coupling doesn't change the gap in r²SCAN on this structure, and so is taken not to change HSE06's.", "The remaining notes are on the crystal's structure and ground state.", "Its volume ends 7% smaller than in the measured structure from which it began. The calculation leaves out thermal and zero-point expansion.", "Another structure of this formula, in space group Pbcn, made of separate C₁₀H₁₄O₄ molecules whose atoms are bonded differently, lies 41 meV per atom below the crystal."]}, "run_times": {"this_property": ["HSE06 single point with band energies (56 atoms, 15 k-points, bands at 6 k-points): 32 s on 16 vCPUs (AMD EPYC).", "r²SCAN single point, 2 runs (56 atoms): 8 s (24 k-points) and 17 s (98 k-points) on 16 vCPUs (AMD EPYC).", "r²SCAN single point with band energies, 2 runs (56 atoms, 24 k-points): 15 s (bands at 27 k-points) and 24 s (bands at 49 k-points) on 16 vCPUs (AMD EPYC).", "r²SCAN+SOC single point with band energies (56 atoms, 24 k-points, with a search for the band edges over many further k-points): 88 s on 16 vCPUs (Intel Xeon).", "Together these used 49 vCPU-minutes.", "Of these, the runs added for a study of the band edges with spin–orbit coupling (methods run: r²SCAN, r²SCAN+SOC) used 41 vCPU-minutes.", "A calculation may also rest on runs that weren't added for it."]}}